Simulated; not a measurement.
{"formula": "C8H6Br4", "space_group": "P-1", "property": "effective masses", "method": {"name": "r²SCAN+rVV10 without spin–orbit coupling or phonons, as the bare bands' conductivity masses, averaged over each edge's carriers at 300 K", "program": "The DFT code and BoltzTraP2 26.3.1"}, "notes": ["A carrier's mass is the harmonic mean over directions.", "The distance to the next band is the least at one k-point, among the states within 0.1 eV of the edge.", "Coordinates of k are in the reciprocal axes of the conventional cell.", "The remaining notes are on the crystal's structure and ground state.", "In a crystal of molecules, the gap in r²SCAN+rVV10 was typically 35 to 45% narrower than by G₀W₀ in our tests."], "structure": {"cell": {"a": 6.963, "b": 7.533, "c": 10.415, "alpha": 108.97, "beta": 97.16, "gamma": 90.1}, "sites": [["C", "2i", 0.1658, 0.4266, 0.1892], ["C", "2i", 0.1839, 0.056, 0.2444], ["C", "2i", 0.2045, 0.4102, 0.3283], ["C", "2i", 0.2203, 0.2396, 0.3557], ["C", "2i", 0.2313, 0.5787, 0.4382], ["C", "2i", 0.2674, 0.2426, 0.4904], ["C", "2i", 0.275, 0.5796, 0.5719], ["C", "2i", 0.2949, 0.4104, 0.5979], ["H", "2i", 0.1461, 0.0629, 0.1423], ["H", "2i", 0.1646, 0.572, 0.1925], ["H", "2i", 0.2181, 0.7104, 0.4174], ["H", "2i", 0.2823, 0.11, 0.5098], ["H", "2i", 0.2952, 0.7119, 0.6555], ["H", "2i", 0.3321, 0.4107, 0.7022], ["Br", "2i", 0.0356, 0.0835, 0.7259], ["Br", "2i", 0.0919, 0.6777, 0.9086], ["Br", "2i", 0.3679, 0.3172, 0.0748], ["Br", "2i", 0.4157, 0.9038, 0.2305]], "relaxed_in": "r²SCAN+rVV10", "starting_structure": "a measured one from the Crystallography Open Database"}, "values": {"electron_mass_mₑ": 3.6, "electron_masses_by_direction_mₑ": {"at 13° from [10−1]": 2.4, "at 26° from [111]": 4.3, "at 22° from the normal to the ac plane": 5.5}, "electron_density_of_states_mass_mₑ": 4.8, "effective_density_of_conduction_states_at_300_K_per_cm3": 2.6e+20, "conduction_bottom_at": "near k = (0.17, 0.38, −0.64)", "distance_to_the_next_conduction_band_eV": 0.03, "hole_mass_mₑ": 7.0, "hole_masses_by_direction_mₑ": {"at 5° from a": 3.0, "at 13° from the normal to the ac plane": 17, "at 16° from c": 29}, "hole_density_of_states_mass_mₑ": 7.0, "effective_density_of_valence_states_at_300_K_per_cm3": 4.6e+20, "valence_top_at": "zone-boundary point k = (0, 0, 0.5)", "distance_to_the_next_valence_band_eV": 0.01}, "ground_state": {"method": "r²SCAN+rVV10", "program": "dft", "energy_above_hull_meV_per_atom": 167, "magnetic_order": "none"}, "notes_on_the_results": {"notes": ["The remaining notes are on the crystal's structure and ground state.", "Its volume ends 5% smaller than in the measured structure from which it began. The calculation leaves out thermal and zero-point expansion."], "on_the_method": {"known_error": "We have no test on crystals of molecules or on bands as narrow as its electrons' and holes', whose masses depend strongly on the functional, and whose real carriers often hop as small polarons."}}, "run_times": {"this_property": ["r²SCAN+rVV10 single point with band energies, 6 runs (36 atoms, 24 k-points): from 7 s (bands at 1 k-point) to 28 s (bands at 320 k-points) on 16 vCPUs, summing to 92 s.", "BoltzTraP2, band interpolation and Boltzmann transport (36 atoms, 10 bands, 576 irreducible k-points): 5 s on 4 vCPUs (AMD EPYC).", "Together these used 25 vCPU-minutes."]}}